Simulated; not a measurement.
{"formula": "Ti2Rh5Si", "space_group": "Pbam", "property": "Bader charges", "method": {"name": "r²SCAN, with Bader's analysis of the density", "program": "our DFT code", "known_error": "In our tests on over 100 crystals, our DFT code's and VASP's mean charges of an element differed by 0.01 e in the median, and by about 0.3 e at most, in perchlorates, where our DFT code's match a calculation with all the electrons."}, "notes": ["Sites are numbered by element in the order of the structure's list, and are given only where an element's atoms differ by 0.05 e or more.", "A Bader charge is not an oxidation state: in a salt it's usually smaller, and in an alloy it also counts how the atoms share the space.", "Our own script averages the atoms' charges, and gives any maximum of the density on a bond between two like atoms of a non-metal or metalloid to those atoms.", "Electrons between the atoms, as in an electride, count as an atom's unless the density has a maximum there."], "values": {"mean_charges_e": {"Ti": 1.56, "Rh": -0.75, "Si": 0.65}, "charges_of_unlike_sites_e": {"Rh1": -0.7, "Rh2": -0.84, "Rh3": -0.69}, "mean_basin_volumes_Å3": {"Ti": 8.8, "Rh": 16.2, "Si": 10.7}}, "structure": {"cell": {"a": 5.35, "b": 10.444, "c": 3.918}, "sites": [["Ti", "4g", 0.1747, 0.1405, 0], ["Rh", "2b", 0, 0, 0.5], ["Rh", "4g", 0.1836, 0.3952, 0], ["Rh", "4h", 0.0773, 0.7399, 0.5], ["Si", "2d", 0, 0.5, 0.5]], "relaxed_in": "r²SCAN", "starting_structure": "a calculated one from the Alexandria database"}, "ground_state": {"method": "r²SCAN", "program": "our DFT code", "energy_above_hull_meV_per_atom": 0, "magnetic_order": "none"}, "run_times": {"this_property": ["Our DFT code, r²SCAN single point with Bader charges (16 atoms, 420 k-points): 25 s on 16 vCPUs (AMD EPYC)."]}}